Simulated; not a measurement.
{"material": "CoSb on GaN(0001)", "family": "contacts to nitride semiconductors", "design": {"semiconductor": "GaN", "face": "(0001)", "contact": "CoSb"}, "method": "Our DFT code. The contact is strained by up to 7% to fit the semiconductor's face, in up to eight orientations. For each, the learned potential PET-MAD searches where the two crystals end and how their outer atoms lie. Cells are ranked by its interface energy plus its energy for straining 1 nm of the contact. The lowest four, of those within 0.4 J/m² of the lowest, are relaxed in r²SCAN with PAW at 480 eV. Each alternates semiconductor and contact, with no vacuum and two interfaces, which are searched separately. Unless the face is polar, its barrier is the mean of the two. The electrostatic potential in the semiconductor's middle places the bulk's HSE06 band edges against r²SCAN's Fermi level, and the result is the mean over the cells. A cell's k-mesh is shifted to leave out the zone's centre and its other high-symmetry points, so that r²SCAN's narrow gap holds the Fermi level back less. VASP supplied the edges' small steps from the k-mesh to the true extrema, and the valence edge's rise by spin–orbit coupling.", "check_against_measurements": {"summary": "This method failed its comparison with measurements on such contacts. Against published electron barriers of 13 contacts on GaN and AlN, it was 1.16 eV off (root mean square), though studies of n-type and p-type layers differ by more than that among themselves. Within one study, the difference between two contacts was 1.00 eV off, which is worse than the 0.42 eV of predicting none. AlGaN₂, BN, most compounds and interface energies are unchecked. That comparison came before the search was made to favour stoichiometric faces, and a rerun of most of its cases was still worse than predicting none. The calculated gaps of GaN and AlN are 3.15 and 5.61 eV, against a measured 3.43 (Liu et al., MRS Proceedings) and 6.02 (Physical Review B 82, 075208, 2010). So these values are this method's, and aren't known to be a real contact's.", "properties": {}}, "no_result": "1 of its 1 cells gave no result, as their electrons didn't reach self-consistency, their distances or energies were impossible, or their runs were lost.", "run_times": ["structure search with the learned potential PET-MAD, 2 runs (172 to 199 atoms): 916 to 947 s each on 16 vCPUs (AMD EPYC)."]}